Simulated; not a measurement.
{"formula": "BiPd2F11", "space_group": "I4/mcm", "property": "band gap under pressure", "method": {"name": "r²SCAN, from cells of slightly less and more volume with the shape and atoms relaxed, at 0 K", "program": "dft", "known_error": "In our tests of r²SCAN on nine mostly stiff crystals without moments, the gap's dE/d ln V was on average 1.0 eV from the measured one and its dE/dP 7 meV per GPa, though a soft crystal's error per GPa can be many times that."}, "notes": ["The slopes leave out spin–orbit coupling, which can change them.", "The remaining notes are on the crystal's structure and ground state.", "In our tests on compounds of Rh, Ir, Pd, Pt or Au with oxygen or a halogen, the gap in r²SCAN was typically 30 to 50% narrower than HSE06's, which may itself be too wide."], "caution": "Some of these results are doubtful; see the notes after them.", "structure": {"cell": {"a": 8.758, "c": 10.312}, "sites": [["Bi", "4a", 0, 0, 0.25], ["Pd", "8h", 0.1639, 0.6639, 0], ["F", "4d", 0, 0.5, 0], ["F", "8h", 0.312, 0.812, 0], ["F", "32m", 0.0596, 0.2218, 0.367]], "relaxed_in": "r²SCAN", "starting_structure": "a calculated one from the Alexandria database"}, "values": {"gap_slope_with_pressure_meV_per_GPa": 10.0, "gap_slope_with_log_volume_eV": -0.85, "least_direct_gap_slope_with_log_volume_eV": -1.36, "hydrostatic_bulk_modulus_GPa": 85.4}, "ground_state": {"method": "r²SCAN", "program": "dft", "energy_above_hull_meV_per_atom": 10, "band_gap_eV": 1.2, "band_gap_with_spin_orbit_eV": 1.14, "magnetic_order": "none"}, "notes_on_the_results": {"notes": ["With 2% less and more volume (steps of 0.02 in ln V), and the shape and atoms relaxed, the pressure changes by +1.79 and −1.62 GPa, which is a bulk modulus of 85.4 GPa. Each 1% of volume changes a by 0.28% and c by 0.43%.", "The r²SCAN gap changes by +16 meV when squeezed and by −18 meV when stretched, so dE/d ln V is −0.85 eV and dE/dP is 10.0 meV per GPa.", "The least direct gap changes by +27 meV when squeezed and by −28 meV when stretched, so its dE/d ln V is −1.36 eV and its dE/dP is 16.0 meV per GPa.", "A slope of under 1 eV in the volume is within the method's error, so even its sign is unsure."]}, "run_times": {"this_property": ["r²SCAN relaxation in a fixed cell, 5 runs (28 atoms, 5×5×5 k-mesh): from 10 s (1 step) to 21 s (4 steps) on 16 vCPUs, summing to 76 s.", "r²SCAN single point with band energies, 3 runs (28 atoms, 3×3×3 k-mesh, bands at 33 k-points): 8 to 9 s each on 16 vCPUs (AMD EPYC), summing to 26 s.", "Together these used 27 vCPU-minutes."]}}